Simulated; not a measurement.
{"formula": "Ag2TiO3", "space_group": "C2/c", "property": "elastic stiffness", "method": {"name": "r²SCAN, from the stresses under small strains with the atoms relaxed, at 0 K", "program": "dft", "known_error": "In our tests of r²SCAN on semiconductors and insulators without moments, the bulk modulus was typically 6% from the measured one (167 crystals), and the shear modulus 4%, mostly too high (57)."}, "notes": ["The remaining notes are on the crystal's structure and ground state.", "r²SCAN puts Cu's and Ag's filled d levels too high, so such a compound's gap is typically 0.8 to 1.5 eV too narrow, and can close."], "caution": "Some of these results are doubtful; see the notes after them.", "structure": {"cell": {"a": 17.148, "b": 7.708, "c": 5.001, "beta": 104.95}, "sites": [["Ag", "8f", 0.0945, 0.0939, 0.0846], ["Ag", "8f", 0.2498, 0.3721, 0.2346], ["Ti", "8f", 0.0767, 0.3785, 0.6191], ["O", "4e", 0, 0.4265, 0.25], ["O", "4e", 0, 0.7653, 0.25], ["O", "8f", 0.134, 0.1945, 0.5372], ["O", "8f", 0.1352, 0.4314, 0.9892]], "relaxed_in": "r²SCAN", "starting_structure": "a measured one from the Crystallography Open Database"}, "values": {"bulk_modulus_GPa": null, "shear_modulus_GPa": null, "young_modulus_GPa": null, "poisson_ratio": null, "elastically_stable": null, "elastic_constants_GPa": null, "density_g_per_cm3": 6.48}, "ground_state": {"method": "r²SCAN", "program": "dft", "energy_above_hull_meV_per_atom": 9, "magnetic_order": "none"}, "notes_on_the_results": {"notes": ["A strain of about 1% moves atoms by up to 0.27 Å, too far for the stresses to be taken as linear in it, so there are no reliable elastic constants. The crystal is very soft along that motion, or unstable. Atoms of the site Ag1, counting that element's sites in the structure's order, move furthest, one of them roughly along [110], under the strain ε₂ = −1%, ε₄ = +1.5% (x along a and y in the plane of a and b).", "A linear fit to the stresses all the same gives, in GPa, C₁₁ = 138, C₁₂ = 101, C₁₃ = 113, C₂₂ = 125, C₂₃ = 101, C₃₃ = 200, C₄₄ = −8.4, C₅₅ = 37.0, C₆₆ = 6.7, C₁₅ = 53.5, C₂₅ = 23.0, C₃₅ = 11.2, C₄₆ = 19.2 (atoms relaxed under strains of about 1%, x along a and y in the plane of a and b). By those the crystal would be mechanically unstable. These numbers may be far off, and don't count as results."]}, "run_times": {"this_property": ["r²SCAN relaxation in a fixed cell for the elastic constants, 6 runs (24 atoms, 60 k-points): from 20 s (7 steps) to 78 s (8 steps) on 16 vCPUs, summing to 4.5 min.", "r²SCAN relaxation in a fixed cell for the elastic constants, 2 runs (24 atoms, 60 k-points): 4 s (6 steps) and 5 s (8 steps) on one H100 GPU.", "Together these used 73 vCPU-minutes and 8 s of an H100."]}}